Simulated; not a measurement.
{"formula": "Rb6Au3BrCl2", "space_group": "C2/m", "property": "orbital make-up of the electronic states", "method": {"name": "r²SCAN+rVV10, with Löwdin's projections of the states", "program": "our DFT code", "known_error": "In our tests on 61 crystals, our DFT code and VASP agreed within 0.05 eV on a centre and 1 point on a share nine times in ten, but another choice of orbitals often changes a share by 10 to 60% of itself, and typically moves a centre by 0.1 eV, or by 0.3 for an early metal's d and 0.7 for a metal's p."}, "notes": ["Our DFT code projects the states on free atoms' orbitals, made orthogonal by Löwdin's method, and our own script averages over energy, so counts and shares are approximate.", "A shell's centre is the mean energy of the middle 80% of its filled states, over all its element's atoms, and its marks are the means around their 10% and 90% points. Its count includes its share of the bonds, so a formally empty shell has one too.", "Energies are from the valence-band top, and states are counted down to −12 eV, or −17 for Rb 4p, Br 4p and Cl 3p. A shell may have gaps between its marks, so its centre is a mean and needn't be a level. Weight in a distant band can pull a mark far out, and the centre too.", "The shares of the highest filled and the lowest empty state are means over any states that are degenerate with them. Those within 0.3 eV can differ, since a flatter band nearby can outweigh that state.", "These states are calculated without spin–orbit coupling, which would split Au 5d, Br 4p and Rb 4p.", "The remaining notes are on the crystal's structure and ground state.", "In our tests on compounds of Rh, Ir, Pd, Pt or Au with oxygen or a halogen, the gap in r²SCAN+rVV10 was typically 30 to 50% narrower than HSE06's, which may itself be too wide."], "caution": "Some of these results are doubtful; see the notes after them.", "structure": {"cell": {"a": 20.914, "b": 4.734, "c": 9.624, "beta": 104.58}, "sites": [["Rb", "4i", 0.1675, 0, 0.5935], ["Rb", "4i", 0.1698, 0, 0.0741], ["Rb", "4i", 0.4949, 0, 0.2482], ["Au", "2a", 0, 0, 0], ["Au", "4i", 0.3358, 0, 0.6697], ["Br", "2c", 0, 0, 0.5], ["Cl", "4i", 0.3321, 0, 0.1658]], "relaxed_in": "r²SCAN+rVV10", "starting_structure": "a calculated one from the Alexandria database"}, "values": {"filled_shells": {"Rb 4p": {"electrons_per_atom": 6.0, "centre_eV": -9.87, "lower_mark_eV": -10.0, "upper_mark_eV": -9.8}, "Au 5d": {"electrons_per_atom": 10.0, "centre_eV": -1.16, "lower_mark_eV": -1.3, "upper_mark_eV": -1.1}, "Br 4p": {"electrons_per_atom": 5.8, "centre_eV": -1.65, "lower_mark_eV": -1.9, "upper_mark_eV": -1.4}, "Cl 3p": {"electrons_per_atom": 5.8, "centre_eV": -2.02, "lower_mark_eV": -2.2, "upper_mark_eV": -1.8}}, "shares_within_0.3_eV_of_the_valence_band_top_percent": {"Au 5d": 3, "Br 4p": 1, "Cl 3p": 1, "the rest": 95}, "shares_within_0.3_eV_of_the_conduction_band_bottom_percent": {"Cl 3p": 1, "the rest": 99}, "shares_of_the_highest_filled_state_percent": {"Au 5d": 1, "the rest": 99}, "shares_of_the_lowest_empty_state_percent": {"the rest": 100}}, "ground_state": {"method": "r²SCAN+rVV10", "program": "our DFT code", "energy_above_hull_meV_per_atom": 64, "magnetic_order": "none"}, "notes_on_the_results": {"notes": ["The highest energy at which Rb 4p holds most of the states is −9.71 eV, and the next band begins 7.40 eV above that.", "The rest of the states lies in shells that aren't named, such as most elements' outer s, or in no orbital, as between the atoms. At the valence-band top and conduction-band bottom it is so large that the named shells are a poor description. Most metals' empty p shells aren't projected on, so their neighbours' counts and shares take in part of that weight."]}, "run_times": {"this_property": ["Our DFT code, r²SCAN+rVV10 single point with density of states (12 atoms, 108 k-points, 864-point k-mesh for the density of states): 95 s on 16 vCPUs (Intel Xeon)."]}}